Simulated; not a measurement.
{"formula": "Eu2MgIrO6", "space_group": "P2_1/c", "property": "Mössbauer parameters", "of": {"nucleus": "193Ir"}, "method": {"name": "r²SCAN", "program": "dft", "known_error": "These runs use the DFT code's usual PAW data, as the ground state did."}, "notes": ["The hyperfine field rests on the calculated magnetic order, leaves out its orbital and dipolar parts, which can be as large, and isn't given as a value. It has hardly been tested at this nucleus, and may be several times off.", "Spin–orbit coupling is left out, which can move the gradients at and beside Eu and Ir. In our tests it moved some heavy elements' by next to nothing, and Bi's in Bi₂Se₃ by over half.", "The gradients are those of the magnetic state, whose order, uneven filling of the orbitals or slight distortion can give a site a gradient or an asymmetry that the structure's symmetry forbids.", "The gradient at Ir depends on how its open d shell is filled, which spin–orbit coupling, left out here, can change. In our tests on four salts of Fe with nearly degenerate d orbitals, the splittings were mostly 1.6 to 3 times too large.", "Where the asymmetry is near 1, the signs and Vzz's axis say little.", "The remaining notes are on the crystal's structure and ground state.", "r²SCAN can make the volume of a compound of divalent Eu 5% too small. It also binds trivalent Eu too weakly, by about 0.6 eV for each Eu atom beyond its usual error, in our test against measurement.", "The magnetic orders were compared without spin–orbit coupling, which is strong on Ir, and can change which is lowest.", "r²SCAN can give a metal moments that are too large, or that the real one lacks, and can choose the wrong order."], "caution": "The crystal's structure or ground state is in some doubt; see the notes after the results.", "values": {"sites": {"Ir": {"isomer_shift_mm_per_s": -0.47, "quadrupole_splitting_mm_per_s": 1.37, "Vzz_1e21_V_per_m2": 8.01, "asymmetry": 0.84, "Vzz_axis": "at 42° to its shortest bond (to O)", "contact_hyperfine_field_T": null}}}, "structure": {"cell": {"a": 5.463, "b": 5.604, "c": 9.493, "beta": 125.15}, "sites": [["Eu", "4e", 0.2395, 0.049, 0.7491], ["Mg", "2a", 0, 0, 0], ["Ir", "2d", 0.5, 0, 0.5], ["O", "4e", 0.1605, 0.1965, 0.4563], ["O", "4e", 0.2604, 0.7055, 0.4549], ["O", "4e", 0.3402, 0.0242, 0.254]], "relaxed_in": "r²SCAN", "starting_structure": "a calculated one from the Materials Project"}, "ground_state": {"method": "r²SCAN", "program": "dft", "energy_above_hull_meV_per_atom": 0, "magnetic_order": "ferrimagnetic"}, "notes_on_the_results": {"notes": ["The parameters are for atoms at rest. Velocities are for the γ ray of 73 keV. The splitting has the sign of eQVzz, for the ground level's tabulated quadrupole moment Q of +751 mb (Stone, IAEA, INDC(NDS)-0833, 2021).", "At Ir the calculation gives a contact hyperfine field of +47.0 T, counted as positive along the crystal's net spin moment.", "By Löwdin's projections in the DFT code, Ir's d orbitals hold 6.88 electrons, and dxy + dx²−y² − (dxz + dyz)/2 − dz² is +0.12, with z along the axis of Vzz. These counts move charge from anions to cations, so they compare only between sites with like neighbours, and to about 0.03 electron. A positive imbalance makes Vzz more positive, but uneven p orbitals, which aren't counted, often outweigh it.", "The isomer shift is against Ir metal, from the density at the nucleus by a straight line that is fitted to the measured shifts of 7 sites. So few sites make the known error itself unsure, and five of them are complex ions, which we calculated in salts of our own choice.", "The remaining notes are on the crystal's structure and ground state.", "Its Eu has a moment of about 6 μB, which marks it as trivalent, or nearly so. The real trivalent ion has no moment in its ground state, since its orbital moment, which is left out here, cancels its spin. r²SCAN also puts its one empty majority-spin 4f level at or just above the Fermi level, which closes any real gap or makes it far too narrow.", "r²SCAN puts europium's filled 4f states too high, which often closes a gap, and then makes its magnetic order unreliable. In that functional the crystal's electrons nearly fill whole bands, so the real one may well be a semiconductor."]}, "run_times": {"this_property": ["r²SCAN single point with electric field gradients (20 atoms, 768 k-points, spin-polarised): 2.6 min on 16 vCPUs (Intel Xeon).", "r²SCAN single point with electric field gradients on a coarser k-mesh as a check (20 atoms, 378 k-points, spin-polarised): 2.0 min on 16 vCPUs (Intel Xeon).", "r²SCAN single point (20 atoms, 378 k-points, spin-polarised): 2.2 min on 16 vCPUs (AMD EPYC).", "Together these used 1.8 vCPU-hours."]}}